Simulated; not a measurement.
{"formula": "CaPdAg3", "space_group": "P2_1/m", "property": "orbital make-up of the electronic states", "method": {"name": "r²SCAN, with Löwdin's projections of the states", "program": "our DFT code", "known_error": "In our tests on 61 crystals, our DFT code and VASP agreed within 0.05 eV on a centre and 1 point on a share nine times in ten, but another choice of orbitals often changes a share by 10 to 60% of itself, and typically moves a centre by 0.1 eV, or by 0.3 for an early metal's d and 0.7 for a metal's p."}, "notes": ["Our DFT code projects the states on free atoms' orbitals, made orthogonal by Löwdin's method, and our own script averages over energy, so counts and shares are approximate.", "A shell's centre is the mean energy of the middle 80% of its filled states, over all its element's atoms, and its marks are the means around their 10% and 90% points. Its count includes its share of the bonds, so a formally empty shell has one too.", "Energies are from the Fermi level, and states are counted down to −12 eV. A shell may have gaps between its marks, so its centre is a mean and needn't be a level. Weight in a distant band can pull a mark far out, and the centre too.", "Densities of states are of both spins, and are converged to about 5%, except beside narrow peaks and in dips. Those at the Fermi level are averaged over about 0.1 eV, so beside a steep edge they take in its tail.", "The empty d shell of Ca is projected on for the shares, and not for the counts.", "The d shell of Ca is wide enough to take in part of the neighbours' states, so its weight at the Fermi level can be too high."], "caution": "Some of these results are doubtful; see the notes after them.", "structure": {"cell": {"a": 6.425, "b": 4.374, "c": 6.736, "beta": 92.74}, "sites": [["Ca", "2e", 0.2315, 0.25, 0.2349], ["Pd", "2e", 0.0554, 0.25, 0.8314], ["Ag", "2e", 0.4407, 0.25, 0.6636], ["Ag", "2e", 0.6709, 0.25, 0.0574], ["Ag", "2e", 0.8348, 0.25, 0.4507]], "relaxed_in": "r²SCAN", "starting_structure": "a calculated one from the Alexandria database"}, "values": {"filled_shells": {"Pd 4d": {"electrons_per_atom": 9.6, "centre_eV": -2.39, "lower_mark_eV": -4.2, "upper_mark_eV": -1.6}, "Ag 4d": {"electrons_per_atom": 9.9, "centre_eV": -4.79, "lower_mark_eV": -5.7, "upper_mark_eV": -3.6}}, "states_at_the_fermi_level_per_eV_per_atom": 0.31, "mean_states_per_eV_per_atom_in_ranges_from_the_fermi_level": {"−1.5 to 0 eV": 0.35, "−0.3 to 0 eV": 0.34, "0 to 0.3 eV": 0.3, "0 to 1.5 eV": 0.32}, "shares_at_the_fermi_level_percent": {"Ca 3d": 24, "Pd 4d": 10, "Ag 4d": 6, "the rest": 59}, "states_at_the_fermi_level_per_eV_per_atom_of_its_element": {"Ca 3d": 0.38, "Pd 4d": 0.16, "Ag 4d": 0.033}}, "ground_state": {"method": "r²SCAN", "program": "our DFT code", "energy_above_hull_meV_per_atom": 65, "magnetic_order": "none"}, "notes_on_the_results": {"notes": ["Within 1.5 eV of the Fermi level the density of states, per eV and atom and averaged over about 0.1 eV, is highest (0.51) at the lower end of that range. Within 1.5 eV of the Fermi level it is lowest (0.25) at the upper end of that range.", "The rest of the states lies in shells that aren't named, such as most elements' outer s, or in no orbital, as between the atoms. At the Fermi level it is so large that the named shells are a poor description. Most metals' empty p shells aren't projected on, so their neighbours' counts and shares take in part of that weight."]}, "run_times": {"this_property": ["Our DFT code, r²SCAN single point with density of states, 2 runs (10 atoms, 288 k-points, 1,500-point k-mesh for the density of states): 32 to 41 s each on 16 vCPUs (AMD EPYC).", "Of these, the runs added for the analysis of the shells (methods run: r²SCAN) used 8.5 vCPU-minutes.", "Of these, the runs added for the analysis of the Fermi level (methods run: r²SCAN) used 11 vCPU-minutes.", "A calculation may also rest on runs that weren't added for it."]}}